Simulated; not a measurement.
{"formula": "Cu2Ta4O11", "space_group": "C2/c", "property": "electronic permittivity and Born charges", "method": {"name": "HSE06 perturbation theory, with the ions held, on the structure from r²SCAN", "program": "dft", "known_error": "In our tests of HSE06 on 19 crystals without moments, the electronic permittivity was typically 2% from the measured one, and at worst 35% too low."}, "notes": ["The indices and the reflectance, at normal incidence, hold well below the gap and above the vibrations, and the polarisability is by Clausius and Mossotti's relation. A single permittivity is a mean over directions, and the single index and the reflectance follow from the mean electronic permittivity. The principal indices are listed lowest first, and the birefringence is their spread.", "Tensors have x along a and y in the plane of a and b, and a Born tensor is that of the atom at its site's listed position, with a row for each direction of the field. An element's sites are numbered in the structure's order.", "The structure's stability wasn't tested in HSE06.", "The values leave out spin–orbit coupling.", "The remaining notes are on the crystal's structure and ground state.", "r²SCAN binds monovalent Cu in oxides too weakly against divalent Cu and the metal, by about 0.1 eV for each Cu atom in our test against measurement. So it makes Cu₂O unstable against CuO and Cu, though the real one is stable.", "r²SCAN puts Cu's and Ag's filled d levels too high, so such a compound's gap is typically 0.8 to 1.5 eV too narrow, and can close."], "caution": "Some of these results are doubtful; see the notes after them.", "structure": {"cell": {"a": 10.814, "b": 6.196, "c": 12.961, "beta": 106.21}, "sites": [["Cu", "4a", 0, 0, 0], ["Cu", "4b", 0, 0.5, 0], ["Ta", "4c", 0.25, 0.25, 0], ["Ta", "4e", 0, 0.6013, 0.25], ["Ta", "8f", 0.1814, 0.0568, 0.2515], ["O", "4e", 0, -0.0155, 0.25], ["O", "8f", 0.0813, 0.3669, 0.9078], ["O", "8f", 0.1228, 0.3603, 0.2502], ["O", "8f", 0.1571, 0.2638, 0.7225], ["O", "8f", 0.159, 0.0835, 0.09], ["O", "8f", 0.2351, 0.008, 0.9014]], "relaxed_in": "r²SCAN", "starting_structure": "a calculated one from the Materials Project"}, "values": {"electronic_permittivity": 5.05, "refractive_index": 2.25, "principal_refractive_indices": [2.217, 2.221, 2.306], "birefringence": 0.089, "reflectance_below_the_gap": 0.148, "electronic_polarisability_Å3_per_formula_unit": 28.6, "electronic_permittivity_tensor": [[4.93, 0, 0.02], [0, 4.91, 0], [0.02, 0, 5.32]], "born_charges_e": [{"site": "Cu1", "mean": 0.78, "tensor": [[0.8, 0.25, 0.19], [0.18, 0.73, -0.07], [0.14, -0.12, 0.82]]}, {"site": "Cu2", "mean": 0.82, "tensor": [[0.93, -0.16, 0], [-0.16, 0.68, 0.08], [0.09, 0.1, 0.86]]}, {"site": "Ta1", "mean": 7.82, "tensor": [[7.53, 0.34, -0.08], [-0.14, 6.73, 0.13], [-0.29, 0.89, 9.21]]}, {"site": "Ta2", "mean": 7.28, "tensor": [[7.65, 0, 0.77], [0, 6.63, 0], [0.42, 0, 7.57]]}, {"site": "Ta3", "mean": 7.33, "tensor": [[6.83, 0.54, -0.25], [0.5, 7.65, -1.75], [-0.03, -0.81, 7.51]]}, {"site": "O1", "mean": -2.91, "tensor": [[-5.01, 0, 0.06], [0, -2.32, 0], [-0.21, 0, -1.41]]}, {"site": "O2", "mean": -2.73, "tensor": [[-2.4, 0.47, -1.0], [0.54, -1.53, 0.77], [-1.07, 0.68, -4.25]]}, {"site": "O3", "mean": -2.94, "tensor": [[-2.95, 1.34, -0.03], [1.39, -4.65, 0.08], [0.02, 0.03, -1.22]]}, {"site": "O4", "mean": -2.78, "tensor": [[-3.6, -0.19, -0.02], [0.13, -3.4, -0.04], [0.03, 0.09, -1.34]]}, {"site": "O5", "mean": -2.69, "tensor": [[-2.26, -0.82, 0.88], [-0.79, -1.75, 1.0], [0.94, 0.81, -4.06]]}, {"site": "O6", "mean": -3.1, "tensor": [[-1.56, 0.14, -0.04], [0.26, -2.56, -2.03], [0.03, -2.27, -5.17]]}]}, "ground_state": {"method": "r²SCAN", "program": "dft", "energy_above_hull_meV_per_atom": 34, "magnetic_order": "none"}, "notes_on_the_results": {"notes": ["Where the gap without exact exchange is narrow or closed, as it is here, HSE06's electronic permittivity can be far off."]}, "run_times": {"this_property": ["HSE06 single point (34 atoms, 15 k-points): 24 s on 16 vCPUs (Intel Xeon).", "HSE06 DFPT permittivity and Born charges with their ground state (34 atoms, 15 k-points, further k-points of its own for the field's response): 1.9 min on 32 vCPUs (Intel Xeon).", "Together these used 69 vCPU-minutes."]}}